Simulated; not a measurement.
{"formula": "ZnGeAsP", "space_group": "Cc", "property": "point defect", "of": {"defect": "Li on Zn's site"}, "method": {"name": "r²SCAN supercell at one k-point, searched from several starting structures in PBEsol, corrected for its size, and set against HSE06's band edges", "program": "VASP 6.6.1, with our DFT code for the band edges and the permittivity, and pydefect 0.10.1 for the correction", "known_error": "Twenty-four acceptors' levels were 0.26 eV from measured ones on average, and mostly too deep; formation energies were 0.5 eV off for Schottky and Frenkel pairs, nearly all in halides, and a like calculation of neutral oxygen vacancies was 0.8 eV off."}, "notes": ["Charges from +1 to −1 were calculated, in a supercell of 48 atoms whose images lie 10.3 Å apart. There, at one mean-value k-point, away from Γ, VASP relaxed eight defect structures with PBEsol, and then, with r²SCAN, the best at each charge that the defect held. A relaxation stops, often at its first step in the second functional, once it is predicted to gain under 4 meV more in the first or 8 meV in the second, and that gain is counted. One that runs out of steps may have up to 50 meV left. The size correction (after Kumagai and Oba) uses a static permittivity of 13.3 to 13.7 by axis.", "Only the nearest neighbours are listed, so longer bonds may be left out.", "The remaining notes are on the crystal's structure and ground state.", "The gap in r²SCAN is typically 20 to 30% too narrow, by our tests."], "structure": {"cell": {"a": 7.87, "b": 7.863, "c": 6.72, "beta": 125.5}, "sites": [["Zn", "4a", 0, 0.1345, 0], ["Ge", "4a", 0.0136, 0.3798, 0.5001], ["As", "4a", 0.1341, 0.1245, 0.7501], ["P", "4a", 0.1317, 0.3781, 0.2505]], "relaxed_in": "r²SCAN", "starting_structure": "a calculated one from the Open Quantum Materials Database"}, "values": {"host_band_gap_eV": 1.61, "stable_charges": [0, -1], "transition_levels": [{"charges": "0/-1", "above_valence_band_eV": 0.03, "below_conduction_band_eV": 1.58, "kind": "shallow acceptor"}], "formation_energy_with_fermi_level_at_valence_band_top_eV": {"0": 1.02, "-1": 1.05}, "formation_energy_with_fermi_level_in_mid_gap_eV": 0.24, "growth_for_these_energies": {"favours_the_defect": "most", "chemical_potentials_from_elements_at_0_K_eV": {"Li": -1.11, "Zn": -0.72}, "in_equilibrium_with": ["solid ZnGeAs₂ from the Materials Project", "solid GeAs₂ from the Materials Project", "solid GeAs from the Materials Project", "solid Li₅GeAs₃ from our own calculations"]}}, "ground_state": {"method": "r²SCAN", "program": "our DFT code", "energy_above_hull_meV_per_atom": 3, "magnetic_order": "none"}, "notes_on_the_results": {"notes": ["Aligned by the mean electrostatic potential, HSE06's valence-band top lies 0.23 eV below r²SCAN's, and its conduction-band bottom 0.21 eV above r²SCAN's, whose gap is 1.17 eV with the supercell's settings. Unless it is said below, a deep level stays put while those edges move, so its depth changes by that edge's shift.", "The level (0/−1) is shallow: no deeper state of its hole was found by a search that began in PBEsol, and a hydrogen-like model with a calculated band mass of 0.34 free-electron masses binds it by roughly 0.025 eV.", "At a charge of −1, it has 2 P at 2.37 Å and 2 As at 2.43 Å, where Zn had 2 P at 2.36 Å and 2 As at 2.45 Å.", "These energies put the crystal 3 meV per atom above its competing phases of other formulas, which is within the functional's error, so it is taken as level with them, which narrows the chemical potentials' range or fixes them.", "With the Fermi level less than 0.56 eV below the conduction-band bottom its energy is below zero, so it would form until it had pushed the Fermi level back."]}, "run_times": {"this_property": ["Our DFT code, r²SCAN single point (8 atoms, 60 k-points): 8 s on 4 vCPUs (AMD EPYC).", "Our DFT code, HSE06 single point with band energies (8 atoms, 100 k-points, bands at 3 k-points): 98 s on 16 vCPUs (AMD EPYC).", "Our DFT code, r²SCAN single point with band energies (8 atoms, 128 k-points, bands at 4 k-points): 13 s on 4 vCPUs (AMD EPYC).", "Our DFT code, r²SCAN DFPT Γ-point phonons, permittivity and Born charges with their ground state (8 atoms, 128 k-points, 432-point k-mesh for the density and further k-points of its own for the field's response): 1.7 min on 16 vCPUs (AMD EPYC).", "pydefect, finite-size charge corrections, 7 runs: 2 s each on 4 vCPUs (AMD EPYC), summing to 14 s.", "Its runs, timed or not, include those on the perfect crystal, and any on an element, but not those behind its hull of competing phases."]}}